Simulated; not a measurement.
{"material": "amorphous Zr₅₀Hf₂₈Nb₂₂ oxide", "family": "amorphous high-κ oxides", "design": {"base": "Zr", "second": "Hf", "second_percent": 28, "third": "Nb", "third_percent": 22, "fourth": null, "fourth_percent": 0, "nitrogen": 0}, "nominal_atomic_percent": {"Hf": 9.0, "Nb": 7.07, "O": 67.85, "Zr": 16.08}, "method": "One cell of this glass, which learned potentials quenched from the melt and DFT then relaxed. One cell's values scatter about the glass's. Springs kept the hot anions from pairing. So fast a quench leaves more disorder than a real glass has, and the composition may really crystallise or unmix. VASP then calculated the cells in r²SCAN+rVV10 at one k-point, without spin. A cell counts as relaxed if no force is over 0.15 eV/Å. A learned potential proposes how the ions follow a strain or a field, and directions in which it slides are pinned. That can leave one cell's modulus a fifth too high. The moduli are Voigt's averages, an upper bound. Neighbours are counted within 1.32 times the cation's usual distance to its three nearest anions, and their means are over the cations. The mean bond length averages each kind of bond's median. The formation energy is from the elements' crystals and molecules, whose runs had their own cutoff and k-meshes, with no correction. The electrons' responses are plain r²SCAN's. The spectrum is of independent electrons on a finer mesh, with the empty bands raised by HSE06's shift. Tauc's line is fitted where α is 30,000 to 200,000 per cm, and no gap is given where it ends well below the cells' lowest transitions. The index is at 633 nm, from ε∞ in a finite field, with that spectrum's dispersion.", "check_against_measurements": {"summary": "Against measurements on dense films and bulk glasses of oxides and oxynitrides, this method's mean error, and its root-mean-square error in a change, were: density 1% low and 5% (45 cases); Young's modulus 18% low and 21% (29 cases); index 1% high and 3% (34 cases); dielectric constant κ 3% low and 37% (76 cases); Tauc gap 13% low and 23% (31 cases, and 1 with no value). Over amorphous materials of all sorts, they were 1% high and 2% for 50 bond lengths, and 1% high and 13% for 53 coordination numbers. No formation energy or thermal conductivity was compared.", "properties": {"density": {"bar": "met", "least_change_taken_as_resolved": "12%"}, "Young's modulus": {"bar": "missed, with an error in a change of 21% (23% among films), against a bar of 11% and 64% for predicting no change", "least_change_taken_as_resolved": "26%"}, "refractive index": {"bar": "missed, with an error in a change of 4.1% among films, against a bar of 3.5% and 19% for predicting no change", "least_change_taken_as_resolved": "7%"}, "dielectric constant κ": {"bar": "missed, with an error in a change of 37% (45% among films), against a bar of 15% and 90% for predicting no change", "least_change_taken_as_resolved": "57%"}, "Tauc gap": {"bar": "missed, with an error in a change of 23%, against a bar of 9% and 39% for predicting no change", "least_change_taken_as_resolved": "26%"}, "mean bond length": {"bar": "missed, with an error in a change of 2.7% among films, against a bar of 2% and 22% for predicting no change", "least_change_taken_as_resolved": "4%"}, "mean coordination number": {"bar": "missed, with an error in a change of 13% (15% among films), against a bar of 10% and 69% for predicting no change", "least_change_taken_as_resolved": "17%"}}}, "known_limit": "In the comparison with measurements, five of nine films with much La or Zr had a calculated κ of 1.6 to 1.8 times the measured one, though two of LaLuO₃ had a third too little. So a rise in κ that comes from adding either may not be real.", "atoms_in_the_cell": {"Hf": 9, "Nb": 6, "O": 65, "Zr": 16}, "density_g_per_cm3": 6.258, "youngs_modulus_gpa": 106.922, "mean_coordination": 6.194, "mean_bond_length_angstrom": 2.098, "formation_energy_ev_per_atom": -3.481, "bulk_modulus_gpa": 74.318, "shear_modulus_gpa": 42.422, "failures": [], "structure_from_the_learned_potential": {"cubic_cell_side_angstrom": 10.731, "positions_angstrom": {"Hf": [[5.674, 4.086, 4.086], [9.925, 7.027, 10.136], [2.097, 5.007, 9.547], [0.245, 5.328, 1.794], [8.992, 1.324, 7.488], [7.915, 8.495, 8.125], [5.867, 1.005, 5.248], [4.675, 7.21, 6.121], [3.305, 6.413, 3.258]], "Nb": [[5.385, 0.59, 8.946], [4.93, 6.831, 9.23], [0.072, 9.533, 6.349], [8.159, 4.169, 1.607], [8.008, 6.843, 5.026], [3.251, 10.488, 6.687]], "O": [[1.776, 10.15, 5.352], [10.676, 2.915, 8.536], [9.917, 3.474, 1.025], [9.558, 4.796, 3.164], [5.266, 0.106, 7.014], [5.393, 2.369, 8.595], [0.65, 10.356, 2.747], [3.095, 1.692, 6.663], [7.113, 10.285, 8.717], [0.023, 1.182, 6.555], [2.274, 1.834, 3.258], [8.7, 3.362, 6.903], [1.421, 5.674, 3.443], [7.246, 3.207, 2.982], [2.783, 6.855, 9.148], [0.093, 5.264, 9.971], [9.776, 9.855, 4.844], [4.177, 0.094, 2.08], [9.469, 9.945, 7.775], [4.164, 6.742, 1.411], [3.647, 8.628, 7.239], [4.483, 8.541, 9.942], [6.184, 8.848, 1.687], [2.817, 7.005, 5.244], [0.327, 7.271, 1.281], [7.033, 3.909, 0.218], [0.558, 7.777, 6.331], [8.512, 7.464, 3.392], [3.6, 0.053, 8.902], [4.25, 4.98, 9.846], [8.581, 8.054, 6.329], [8.676, 1.534, 9.505], [6.023, 0.369, 0.047], [6.337, 7.688, 5.137], [7.652, 1.043, 6.109], [8.311, 8.407, 10.227], [6.908, 0.209, 3.665], [5.083, 2.119, 3.647], [3.062, 8.495, 2.942], [0.36, 3.757, 5.431], [0.974, 5.247, 7.639], [2.755, 4.262, 6.061], [8.024, 1.103, 1.505], [1.703, 1.948, 0.302], [2.603, 3.378, 8.555], [10.317, 0.116, 0.007], [6.087, 7.663, 7.877], [4.167, 10.479, 4.909], [4.71, 5.684, 7.44], [8.932, 5.961, 0.923], [0.465, 8.421, 9.65], [6.244, 6.527, 10.48], [8.979, 9.382, 1.676], [4.077, 4.462, 2.631], [4.782, 5.832, 4.545], [1.964, 4.556, 0.909], [5.555, 3.06, 5.861], [9.489, 1.928, 3.861], [1.54, 10.088, 7.748], [8.822, 6.507, 8.509], [7.366, 4.982, 4.96], [9.649, 5.693, 5.882], [4.802, 2.724, 0.981], [2.353, 9.477, 0.411], [6.724, 5.61, 2.22]], "Zr": [[5.237, 4.871, 0.887], [4.263, 3.663, 7.326], [8.174, 10.603, 10.647], [2.581, 10.605, 3.5], [2.413, 8.912, 9.166], [1.343, 2.741, 6.881], [8.957, 0.14, 3.321], [9.145, 3.63, 4.806], [7.606, 7.569, 1.564], [5.974, 1.242, 2.0], [10.583, 2.102, 10.419], [4.218, 8.88, 1.289], [0.428, 9.359, 1.111], [9.735, 4.835, 7.8], [1.216, 5.802, 5.662], [2.9, 2.751, 1.685]]}}, "structure_relaxed_by_dft": {"cubic_cell_side_angstrom": 10.736, "positions_angstrom": {"Hf": [[5.662, 4.096, 4.09], [9.923, 7.023, 10.141], [2.093, 5.0, 9.555], [0.232, 5.326, 1.801], [9.006, 1.331, 7.491], [7.924, 8.497, 8.122], [5.854, 1.014, 5.259], [4.684, 7.223, 6.104], [3.299, 6.416, 3.245]], "Nb": [[5.382, 0.58, 8.957], [4.925, 6.841, 9.223], [0.066, 9.533, 6.351], [8.154, 4.162, 1.609], [8.046, 6.841, 5.032], [3.249, 10.484, 6.704]], "O": [[1.782, 10.139, 5.365], [10.692, 2.905, 8.531], [9.916, 3.487, 1.013], [9.544, 4.777, 3.163], [5.273, 0.095, 7.026], [5.396, 2.36, 8.608], [0.679, 10.334, 2.748], [3.102, 1.681, 6.664], [7.112, 10.28, 8.736], [0.03, 1.184, 6.552], [2.255, 1.837, 3.3], [8.705, 3.37, 6.917], [1.407, 5.674, 3.449], [7.201, 3.2, 2.967], [2.787, 6.851, 9.185], [0.081, 5.258, 9.951], [9.792, 9.865, 4.834], [4.162, 0.118, 2.071], [9.473, 9.968, 7.78], [4.164, 6.745, 1.396], [3.65, 8.616, 7.257], [4.494, 8.556, 9.944], [6.188, 8.848, 1.693], [2.823, 7.005, 5.234], [0.32, 7.263, 1.271], [7.047, 3.906, 0.208], [0.578, 7.776, 6.355], [8.537, 7.463, 3.391], [3.589, 0.046, 8.907], [4.26, 4.976, 9.824], [8.615, 8.081, 6.328], [8.684, 1.532, 9.511], [6.018, 0.37, 0.056], [6.373, 7.683, 5.154], [7.659, 1.06, 6.102], [8.32, 8.409, 10.233], [6.882, 0.218, 3.665], [5.051, 2.126, 3.659], [3.081, 8.495, 2.949], [0.347, 3.77, 5.447], [0.994, 5.224, 7.635], [2.777, 4.258, 6.048], [8.024, 1.115, 1.51], [1.712, 1.965, 0.332], [2.615, 3.378, 8.55], [10.319, 0.125, 0.022], [6.099, 7.666, 7.874], [4.181, 10.457, 4.924], [4.713, 5.702, 7.425], [8.933, 5.957, 0.921], [0.457, 8.424, 9.658], [6.25, 6.523, 10.465], [8.975, 9.387, 1.681], [4.065, 4.469, 2.633], [4.805, 5.871, 4.509], [1.959, 4.568, 0.91], [5.568, 3.071, 5.873], [9.468, 1.928, 3.855], [1.537, 10.093, 7.756], [8.836, 6.527, 8.496], [7.371, 4.98, 4.949], [9.649, 5.708, 5.886], [4.814, 2.748, 0.98], [2.351, 9.459, 0.414], [6.724, 5.61, 2.215]], "Zr": [[5.238, 4.881, 0.875], [4.281, 3.674, 7.342], [8.175, 10.611, 10.649], [2.582, 10.609, 3.516], [2.406, 8.907, 9.169], [1.358, 2.752, 6.873], [8.922, 0.137, 3.333], [9.144, 3.624, 4.818], [7.619, 7.58, 1.567], [5.967, 1.263, 2.0], [10.6, 2.108, 10.421], [4.22, 8.889, 1.286], [0.423, 9.353, 1.111], [9.744, 4.842, 7.811], [1.226, 5.814, 5.657], [2.912, 2.75, 1.728]]}}, "run_times": ["melt and quench on the learned potential PET-MAD-S 1.6 (with VASP's single points, to correct its pressure), 6 runs (96 to 103 atoms): 4,986 to 11,513 s each on 4 vCPUs (AMD EPYC, Intel Xeon).", "r²SCAN+rVV10 relaxation in VASP, 6 runs (96 to 103 atoms): 248 to 915 s each on 16 vCPUs (AMD EPYC, Intel Xeon).", "r²SCAN response to a field in VASP, 4 runs (96 to 103 atoms): 1,126 to 2,189 s each on 16 vCPUs (AMD EPYC, Intel Xeon).", "r²SCAN+rVV10 force constants in VASP, 4 runs (96 to 103 atoms): 561 to 898 s each on 16 vCPUs (AMD EPYC).", "r²SCAN+rVV10 elastic constants in VASP, 6 runs (96 to 103 atoms): 604 to 1,525 s each on 16 vCPUs (AMD EPYC, Intel Xeon).", "HSE06 levels in VASP, 4 runs (96 to 103 atoms): 189 to 331 s each on 16 vCPUs (AMD EPYC, Intel Xeon).", "r²SCAN optical spectrum in VASP, 4 runs (96 to 103 atoms): 562 to 1,008 s each on 16 vCPUs (AMD EPYC, Intel Xeon).", "r²SCAN response to a field in VASP (again, by damped steps, as the Born charges had missed their sum rule) (103 atoms): 4,741 s on 16 vCPUs (AMD EPYC)."]}